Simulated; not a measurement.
{"formula": "RbY(SeO3)Cl2", "space_group": "P-1", "property": "shifts of the vibrations at Γ with pressure", "method": {"name": "harmonic modes at Γ, from force constants by perturbation theory in r²SCAN, in cells with 2% less and more volume, with the shape and atoms relaxed", "program": "The DFT code, with our own scripts for the modes and their slopes", "known_error": "In our tests on 14 insulators without moments, half of 62 measured slopes, all under 10 cm⁻¹ per GPa, were met within 0.4, and nine in ten within 1.1."}, "notes": ["A Grüneisen parameter is −d ln ν/d ln V, and a slope is that times the frequency over the bulk modulus, both at zero pressure and 0 K.", "Under 50 cm⁻¹ neither a Grüneisen parameter nor a slope counts as a value, since a small error in the forces can change them much.", "In our tests, two codes' Grüneisen parameters differed by up to 0.15 for lines above 170 cm⁻¹, and mostly by up to 0.4 for those from 90 to 150, and none under 90 was compared. For a line near 90 cm⁻¹ that pressure softens fast, they were −5.9 and −4.4.", "Polar modes are taken at their transverse frequencies.", "The cell's angles change too, so the axes' changes needn't add up to the volume's.", "Wavevectors q are in the reciprocal axes of the conventional cell.", "The remaining notes are on the crystal's structure and ground state.", "The gap in r²SCAN is typically 20 to 30% too narrow, by our tests."], "caution": "Some of these results are doubtful; see the notes after them.", "values": {"highest_mode_slope_cm-1_per_GPa": 10.0, "highest_mode_gruneisen_parameter": 0.27, "least_gruneisen_parameter_of_modes_from_50_cm-1": -0.8, "modes": [{"frequency_cm-1": 37, "symmetry": "Au", "allowed_in": "infrared", "gruneisen_parameter": null, "slope_cm-1_per_GPa": null, "kinetic_energy_and_motion": "Rb 68%"}, {"frequency_cm-1": 38, "symmetry": "Ag", "allowed_in": "Raman", "gruneisen_parameter": null, "slope_cm-1_per_GPa": null, "kinetic_energy_and_motion": "Rb 81%"}, {"frequency_cm-1": 53, "symmetry": "Au", "allowed_in": "infrared", "gruneisen_parameter": -0.1, "slope_cm-1_per_GPa": -0.3, "kinetic_energy_and_motion": "Rb 51%, Cl 16%"}, {"frequency_cm-1": 55, "symmetry": "Ag", "allowed_in": "Raman", "gruneisen_parameter": 1.5, "slope_cm-1_per_GPa": 3.5, "kinetic_energy_and_motion": "Rb 83%"}, {"frequency_cm-1": 59, "symmetry": "Au", "allowed_in": "infrared", "gruneisen_parameter": -0.7, "slope_cm-1_per_GPa": -1.8, "kinetic_energy_and_motion": "Cl 63%, O 24%"}, {"frequency_cm-1": 61, "symmetry": "Ag", "allowed_in": "Raman", "gruneisen_parameter": -0.8, "slope_cm-1_per_GPa": -2.2, "kinetic_energy_and_motion": "Cl 68%, O 15%"}, {"frequency_cm-1": 65, "symmetry": "Ag", "allowed_in": "Raman", "gruneisen_parameter": 0.6, "slope_cm-1_per_GPa": 1.6, "kinetic_energy_and_motion": "Rb 56%, Se 15%"}, {"frequency_cm-1": 73, "symmetry": "Au", "allowed_in": "infrared", "gruneisen_parameter": 1.2, "slope_cm-1_per_GPa": 3.9, "kinetic_energy_and_motion": "Cl 40%, Rb 30%"}, {"frequency_cm-1": 73, "symmetry": "Ag", "allowed_in": "Raman", "gruneisen_parameter": 0.8, "slope_cm-1_per_GPa": 2.4, "kinetic_energy_and_motion": "Cl 63%"}, {"frequency_cm-1": 83, "symmetry": "Au", "allowed_in": "infrared", "gruneisen_parameter": 2.1, "slope_cm-1_per_GPa": 7.5, "kinetic_energy_and_motion": "Cl 48%, Rb 37%"}, {"frequency_cm-1": 86, "symmetry": "Ag", "allowed_in": "Raman", "gruneisen_parameter": 1.7, "slope_cm-1_per_GPa": 6.3, "kinetic_energy_and_motion": "Cl 44%, Se 28%"}, {"frequency_cm-1": 96, "symmetry": "Ag", "allowed_in": "Raman", "gruneisen_parameter": 1.3, "slope_cm-1_per_GPa": 5.5, "kinetic_energy_and_motion": "Cl 45%, Se 26%"}, {"frequency_cm-1": 99, "symmetry": "Au", "allowed_in": "infrared", "gruneisen_parameter": 2.4, "slope_cm-1_per_GPa": 10.2, "kinetic_energy_and_motion": "Cl 66%, Rb 16%"}, {"frequency_cm-1": 105, "symmetry": "Ag", "allowed_in": "Raman", "gruneisen_parameter": 0.8, "slope_cm-1_per_GPa": 3.4, "kinetic_energy_and_motion": "Cl 36%, Y 29%, Se 17%"}, {"frequency_cm-1": 109, "symmetry": "Ag", "allowed_in": "Raman", "gruneisen_parameter": 1.1, "slope_cm-1_per_GPa": 5.5, "kinetic_energy_and_motion": "Cl 55%, Se 17%"}, {"frequency_cm-1": 119, "symmetry": "Ag", "allowed_in": "Raman", "gruneisen_parameter": 1.6, "slope_cm-1_per_GPa": 8.2, "kinetic_energy_and_motion": "Cl 57%, Rb 16%"}, {"frequency_cm-1": 120, "symmetry": "Au", "allowed_in": "infrared", "gruneisen_parameter": 1.6, "slope_cm-1_per_GPa": 8.3, "kinetic_energy_and_motion": "Cl 76%, Rb 19%"}, {"frequency_cm-1": 129, "symmetry": "Ag", "allowed_in": "Raman", "gruneisen_parameter": -0.6, "slope_cm-1_per_GPa": -3.3, "kinetic_energy_and_motion": "O 82%; turns SeO₃ groups"}, {"frequency_cm-1": 137, "symmetry": "Ag", "allowed_in": "Raman", "gruneisen_parameter": 0.5, "slope_cm-1_per_GPa": 3.0, "kinetic_energy_and_motion": "Y 44%, Se 24%, Cl 22%"}, {"frequency_cm-1": 138, "symmetry": "Au", "allowed_in": "infrared", "gruneisen_parameter": 0.4, "slope_cm-1_per_GPa": 2.6, "kinetic_energy_and_motion": "Se 31%, Cl 29%, O 23%"}, {"frequency_cm-1": 147, "symmetry": "Au", "allowed_in": "infrared", "gruneisen_parameter": 0.5, "slope_cm-1_per_GPa": 2.8, "kinetic_energy_and_motion": "O 38%, Cl 37%, Se 17%"}, {"frequency_cm-1": 186, "symmetry": "Au", "allowed_in": "infrared", "gruneisen_parameter": 0.35, "slope_cm-1_per_GPa": 2.8, "kinetic_energy_and_motion": "O 47%, Y 39%"}, {"frequency_cm-1": 197, "symmetry": "Ag", "allowed_in": "Raman", "gruneisen_parameter": 0.6, "slope_cm-1_per_GPa": 5.1, "kinetic_energy_and_motion": "O 46%, Y 28%, Se 23%"}, {"frequency_cm-1": 199, "symmetry": "Ag", "allowed_in": "Raman", "gruneisen_parameter": 0.48, "slope_cm-1_per_GPa": 4.2, "kinetic_energy_and_motion": "Y 55%, O 36%"}, {"frequency_cm-1": 205, "symmetry": "Au", "allowed_in": "infrared", "gruneisen_parameter": 0.31, "slope_cm-1_per_GPa": 2.8, "kinetic_energy_and_motion": "O 57%, Se 16%; turns SeO₃ groups"}, {"frequency_cm-1": 224, "symmetry": "Au", "allowed_in": "infrared", "gruneisen_parameter": 1.03, "slope_cm-1_per_GPa": 10.0, "kinetic_energy_and_motion": "Cl 93%"}, {"frequency_cm-1": 238, "symmetry": "Ag", "allowed_in": "Raman", "gruneisen_parameter": 0.8, "slope_cm-1_per_GPa": 8.2, "kinetic_energy_and_motion": "Cl 83%"}, {"frequency_cm-1": 246, "symmetry": "Au", "allowed_in": "infrared", "gruneisen_parameter": 0.83, "slope_cm-1_per_GPa": 8.8, "kinetic_energy_and_motion": "Y 47%, O 32%; stretches Y–O"}, {"frequency_cm-1": 247, "symmetry": "Ag", "allowed_in": "Raman", "gruneisen_parameter": 0.85, "slope_cm-1_per_GPa": 9.1, "kinetic_energy_and_motion": "Cl 53%, Y 41%"}, {"frequency_cm-1": 252, "symmetry": "Au", "allowed_in": "infrared", "gruneisen_parameter": 0.73, "slope_cm-1_per_GPa": 8.0, "kinetic_energy_and_motion": "Y 45%, Cl 41%"}, {"frequency_cm-1": 263, "symmetry": "Ag", "allowed_in": "Raman", "gruneisen_parameter": 0.84, "slope_cm-1_per_GPa": 9.6, "kinetic_energy_and_motion": "O 51%, Cl 21%, Y 16%"}, {"frequency_cm-1": 267, "symmetry": "Ag", "allowed_in": "Raman", "gruneisen_parameter": 1.05, "slope_cm-1_per_GPa": 12.2, "kinetic_energy_and_motion": "O 65%, Y 23%; stretches Y–O"}, {"frequency_cm-1": 292, "symmetry": "Au", "allowed_in": "infrared", "gruneisen_parameter": 0.75, "slope_cm-1_per_GPa": 9.5, "kinetic_energy_and_motion": "O 74%, Y 16%; stretches Y–O"}, {"frequency_cm-1": 324, "symmetry": "Au", "allowed_in": "infrared", "gruneisen_parameter": 0.28, "slope_cm-1_per_GPa": 4.0, "kinetic_energy_and_motion": "O 94%; bends SeO₃ groups"}, {"frequency_cm-1": 385, "symmetry": "Ag", "allowed_in": "Raman", "gruneisen_parameter": 0.27, "slope_cm-1_per_GPa": 4.5, "kinetic_energy_and_motion": "O 90%; bends SeO₃ groups"}, {"frequency_cm-1": 442, "symmetry": "Ag", "allowed_in": "Raman", "gruneisen_parameter": 0.32, "slope_cm-1_per_GPa": 6.1, "kinetic_energy_and_motion": "O 82%, Se 17%; bends SeO₃ groups"}, {"frequency_cm-1": 456, "symmetry": "Au", "allowed_in": "infrared", "gruneisen_parameter": 0.29, "slope_cm-1_per_GPa": 5.8, "kinetic_energy_and_motion": "O 84%, Se 15%; bends SeO₃ groups"}, {"frequency_cm-1": 492, "symmetry": "Au", "allowed_in": "infrared", "gruneisen_parameter": 0.23, "slope_cm-1_per_GPa": 4.9, "kinetic_energy_and_motion": "O 77%, Se 23%; bends SeO₃ groups"}, {"frequency_cm-1": 495, "symmetry": "Ag", "allowed_in": "Raman", "gruneisen_parameter": 0.29, "slope_cm-1_per_GPa": 6.3, "kinetic_energy_and_motion": "O 84%, Se 16%; bends SeO₃ groups"}, {"frequency_cm-1": 670, "symmetry": "Au", "allowed_in": "infrared", "gruneisen_parameter": 0.28, "slope_cm-1_per_GPa": 8.2, "kinetic_energy_and_motion": "O 83%, Se 17%; stretches Se–O antisymmetrically"}, {"frequency_cm-1": 727, "symmetry": "Ag", "allowed_in": "Raman", "gruneisen_parameter": 0.22, "slope_cm-1_per_GPa": 7.0, "kinetic_energy_and_motion": "O 86%; stretches Se–O antisymmetrically"}, {"frequency_cm-1": 777, "symmetry": "Ag", "allowed_in": "Raman", "gruneisen_parameter": 0.26, "slope_cm-1_per_GPa": 8.6, "kinetic_energy_and_motion": "O 83%, Se 16%; stretches Se–O antisymmetrically"}, {"frequency_cm-1": 781, "symmetry": "Au", "allowed_in": "infrared", "gruneisen_parameter": 0.29, "slope_cm-1_per_GPa": 9.9, "kinetic_energy_and_motion": "O 87%; stretches Se–O antisymmetrically"}, {"frequency_cm-1": 852, "symmetry": "Au", "allowed_in": "infrared", "gruneisen_parameter": 0.25, "slope_cm-1_per_GPa": 9.2, "kinetic_energy_and_motion": "O 90%; stretches Se–O symmetrically"}, {"frequency_cm-1": 862, "symmetry": "Ag", "allowed_in": "Raman", "gruneisen_parameter": 0.27, "slope_cm-1_per_GPa": 10.0, "kinetic_energy_and_motion": "O 92%; stretches Se–O symmetrically"}], "bulk_modulus_GPa": 23, "percent_change_of_axes_for_1_percent_of_volume": {"a": 0.11, "b": 0.17, "c": 0.74}}, "structure": {"cell": {"a": 6.585, "b": 6.991, "c": 8.833, "alpha": 80.98, "beta": 74.71, "gamma": 88.88}, "sites": [["Rb", "2i", 0.2349, 0.2188, 0.3847], ["Y", "2i", 0.1399, 0.7529, 0.9804], ["Se", "2i", 0.3689, 0.2601, 0.9117], ["Cl", "2i", 0.1048, 0.6875, 0.2889], ["Cl", "2i", 0.2438, 0.8293, 0.6654], ["O", "2i", 0.1829, 0.0765, 0.985], ["O", "2i", 0.1858, 0.4301, 0.9708], ["O", "2i", 0.4969, 0.7592, 0.9499]], "relaxed_in": "r²SCAN", "starting_structure": "a calculated one from the Materials Cloud three-dimensional crystals database, as copied in the data set Massive Atomic Diversity"}, "ground_state": {"method": "r²SCAN", "program": "dft", "energy_above_hull_meV_per_atom": 0, "magnetic_order": "none"}, "notes_on_the_results": {"notes": ["Its harmonic spectrum, by frozen waves, leaves it unsettled whether any mode is imaginary. The lowest came out at 7i cm⁻¹ at q = (0, 1/2, 0)."]}, "run_times": {"this_property": ["r²SCAN relaxation in a fixed cell, 9 runs (16 atoms, 120 k-points): from 35 s (5 steps) to 51 s (6 steps) on 16 vCPUs (AMD EPYC), summing to 6.2 min.", "r²SCAN DFPT Γ-point phonons with their ground state, 3 runs (16 atoms, 30 k-points): 45 to 55 s each on 16 vCPUs (Intel Xeon), summing to 2.5 min.", "Together these used 2.3 vCPU-hours."]}}